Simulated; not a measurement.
{"formula": "Y6Mg5Sn", "space_group": "Cmmm", "property": "orbital make-up of the electronic states", "method": {"name": "r²SCAN, with Löwdin's projections of the states", "program": "our DFT code", "known_error": "In our tests on 61 crystals, our DFT code and VASP agreed within 0.05 eV on a centre and 1 point on a share nine times in ten, but another choice of orbitals often changes a share by 10 to 60% of itself, and typically moves a centre by 0.1 eV, or by 0.3 for an early metal's d and 0.7 for a metal's p."}, "notes": ["Our DFT code projects the states on free atoms' orbitals, made orthogonal by Löwdin's method, and our own script averages over energy, so counts and shares are approximate.", "A shell's centre is the mean energy of the middle 80% of its filled states, over all its element's atoms, and its marks are the means around their 10% and 90% points. Its count includes its share of the bonds, so a formally empty shell has one too.", "Energies are from the Fermi level, and states are counted down to −17 eV. A shell may have gaps between its marks, so its centre is a mean and needn't be a level. Weight in a distant band can pull a mark far out, and the centre too.", "Densities of states are of both spins, and are converged to about 5%, except beside narrow peaks and in dips. Those at the Fermi level are averaged over about 0.1 eV, so beside a steep edge they take in its tail.", "The rest of the states lies in shells that aren't named, such as most elements' outer s, or in no orbital, as between the atoms. Most metals' empty p shells aren't projected on, so their neighbours' counts and shares take in part of that weight.", "The d shell of Y is wide enough to take in part of the neighbours' states, so its weight in the filled states and at the Fermi level can be too high.", "These states are calculated without spin–orbit coupling, which would split Sn 5p."], "structure": {"cell": {"a": 5.368, "b": 16.14, "c": 7.534}, "sites": [["Y", "4k", 0, 0, 0.2525], ["Y", "8n", 0, 0.3339, 0.2493], ["Mg", "2b", 0.5, 0, 0], ["Mg", "4i", 0, 0.166, 0], ["Mg", "4j", 0, 0.173, 0.5], ["Sn", "2c", 0.5, 0, 0.5]], "relaxed_in": "r²SCAN", "starting_structure": "a calculated one from the Alexandria database"}, "values": {"filled_shells": {"Y 4d": {"electrons_per_atom": 2.4, "centre_eV": -1.21, "lower_mark_eV": -3.1, "upper_mark_eV": -0.1}, "Sn 5s": {"electrons_per_atom": 1.4, "centre_eV": -7.65, "lower_mark_eV": -7.9, "upper_mark_eV": -5.5}, "Sn 5p": {"electrons_per_atom": 3.4, "centre_eV": -2.31, "lower_mark_eV": -3.9, "upper_mark_eV": -0.9}}, "states_at_the_fermi_level_per_eV_per_atom": 0.88, "mean_states_per_eV_per_atom_in_ranges_from_the_fermi_level": {"−1.5 to 0 eV": 0.78, "−0.3 to 0 eV": 1.07, "0 to 0.3 eV": 0.7, "0 to 1.5 eV": 0.77}, "shares_at_the_fermi_level_percent": {"Y 4d": 79, "Sn 5p": 2, "the rest": 19}, "states_at_the_fermi_level_per_eV_per_atom_of_its_element": {"Y 4d": 1.4, "Sn 5s": 0.011, "Sn 5p": 0.21}}, "ground_state": {"method": "r²SCAN", "program": "our DFT code", "energy_above_hull_meV_per_atom": 25, "magnetic_order": "none"}, "notes_on_the_results": {"notes": ["Within 1.5 eV of the Fermi level the density of states, per eV and atom and averaged over about 0.1 eV, is highest (1.13) at −0.15 eV. It stays above half of that from −1.48 to +0.28 eV. Within 1.5 eV of the Fermi level it is lowest (0.48) at +0.40 eV."]}, "run_times": {"this_property": ["Our DFT code, r²SCAN single point with density of states (12 atoms, 245 k-points, 1,521-point k-mesh for the density of states): 45 s on 16 vCPUs (AMD EPYC)."]}}